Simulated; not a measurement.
{"formula": "YBi3S6", "space_group": "P2_1/m", "property": "electric field gradients and quadrupole couplings", "method": {"name": "r²SCAN+rVV10", "program": "dft", "known_error": "In our tests on 74 crystals, 83 quadrupole couplings of various elements lay typically 10% from the measured ones, and within 25% four times in five, though small ones can be far off."}, "notes": ["The gradients are for atoms at rest. Vzz is the tensor's principal value of largest size. A coupling is the size of eQVzz/h, for the isotope's tabulated quadrupole moment Q (Stone, IAEA, INDC(NDS)-0833, 2021, and for Bi arXiv:2503.19488). A site's number counts its element's sites in the structure's order. The gradients are calculated with harder PAW data than usual, which can change the gradients at elements other than Bi by about a tenth.", "Spin–orbit coupling is left out, which can move the gradients at and beside Bi. In our tests it moved some heavy elements' by next to nothing, and Bi's in Bi₂Se₃ by over half.", "The remaining notes are on the crystal's structure and ground state.", "Without spin–orbit coupling, the gap in r²SCAN+rVV10 of a compound of Pb, Bi or Po can be far wider than the real one, as it is in PbTe and Bi₂Te₃.", "With spin–orbit coupling a gap in r²SCAN+rVV10 is usually too narrow, so it needn't be nearer the real one than the gap without."], "values": {"sites": {"Y": {"Vzz_1e21_V_per_m2": 1.81, "asymmetry": 0.71}, "Bi1": {"Vzz_1e21_V_per_m2": -11.9, "asymmetry": 0.55, "Vzz_axis": "at 34° to its shortest bond (to S)", "isotope": "209Bi", "quadrupole_coupling_size_MHz": 121, "highest_NQR_line_MHz": 19.7}, "Bi2": {"Vzz_1e21_V_per_m2": -17.5, "asymmetry": 0.68, "Vzz_axis": "at 63° to its shortest bond (to S)", "isotope": "209Bi", "quadrupole_coupling_size_MHz": 179, "highest_NQR_line_MHz": 28.6}, "Bi3": {"Vzz_1e21_V_per_m2": -23.3, "asymmetry": 0.39, "Vzz_axis": "along a", "isotope": "209Bi", "quadrupole_coupling_size_MHz": 237, "highest_NQR_line_MHz": 39.1}, "S1": {"Vzz_1e21_V_per_m2": 2.65, "asymmetry": 0.55, "isotope": "33S", "quadrupole_coupling_size_MHz": 4.45, "highest_NQR_line_MHz": 2.34}, "S2": {"Vzz_1e21_V_per_m2": -10.0, "asymmetry": 0.16, "isotope": "33S", "quadrupole_coupling_size_MHz": 16.8, "highest_NQR_line_MHz": 8.44}, "S3": {"Vzz_1e21_V_per_m2": -8.0, "asymmetry": 0.0, "isotope": "33S", "quadrupole_coupling_size_MHz": 13.4, "highest_NQR_line_MHz": 6.71}, "S4": {"Vzz_1e21_V_per_m2": 4.88, "asymmetry": 0.62, "isotope": "33S", "quadrupole_coupling_size_MHz": 8.2, "highest_NQR_line_MHz": 4.35}, "S5": {"Vzz_1e21_V_per_m2": 4.98, "asymmetry": 0.51, "isotope": "33S", "quadrupole_coupling_size_MHz": 8.36, "highest_NQR_line_MHz": 4.36}, "S6": {"Vzz_1e21_V_per_m2": -4.1, "asymmetry": 0.67, "isotope": "33S", "quadrupole_coupling_size_MHz": 6.88, "highest_NQR_line_MHz": 3.69}}}, "structure": {"cell": {"a": 11.54, "b": 3.937, "c": 11.412, "beta": 104.89}, "sites": [["Y", "2e", 0.1848, 0.25, 0.0367], ["Bi", "2e", 0.334, 0.25, 0.4236], ["Bi", "2e", 0.589, 0.25, 0.1548], ["Bi", "2e", 0.9865, 0.25, 0.6936], ["S", "2e", 0.1174, 0.25, 0.4669], ["S", "2e", 0.254, 0.25, 0.8075], ["S", "2e", 0.5951, 0.25, 0.4167], ["S", "2e", 0.6198, 0.25, 0.9331], ["S", "2e", 0.7897, 0.25, 0.7707], ["S", "2e", 0.9598, 0.25, 0.1046]], "relaxed_in": "r²SCAN+rVV10", "starting_structure": "a calculated one from the Alexandria database"}, "ground_state": {"method": "r²SCAN+rVV10", "program": "dft", "energy_above_hull_meV_per_atom": 19, "magnetic_order": "none"}, "notes_on_the_results": {"notes": ["By Löwdin's projections, Bi1's p orbital along the axis of Vzz holds 0.75 electrons, and the two across it 0.71 each on average; Bi2's p orbital along the axis of Vzz holds 0.77 electrons, and the two across it 0.72 each on average; Bi3's p orbital along the axis of Vzz holds 0.76 electrons, and the two across it 0.70 each on average. These counts move charge from anions to cations, so they compare only between sites with like neighbours, and to about 0.03 electron. In our tests an imbalance of under 0.2 electron followed the gradient poorly."]}, "run_times": {"this_property": ["r²SCAN+rVV10 single point with electric field gradients (20 atoms, 80 k-points, 800 eV cutoff): 36 s on 16 vCPUs (AMD EPYC).", "r²SCAN+rVV10 single point (20 atoms, 80 k-points): 21 s on 16 vCPUs (AMD EPYC).", "Together these used 15 vCPU-minutes."]}}